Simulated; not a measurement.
{"formula": "La2Pd3AlGe4", "space_group": "P-4m2", "property": "plasma frequency and Fermi velocity", "method": {"name": "r²SCAN", "program": "The DFT code and BoltzTraP2 26.3.1", "known_error": "In our tests on 28 metals, its plasma frequencies missed the measured ones by 13% in the median and were mostly too high, most of all in the magnets Fe and FeSn, at 1.7 and 2.6 times the measured."}, "notes": ["BoltzTraP2 interpolated the bands from 680 irreducible k-points. The sums over the Fermi surface are at 300 K, without spin–orbit coupling. The plasma frequency is Drude's, unscreened. All electrons are taken to have one mean free path λ, which isn't calculated. Correlations that make electrons heavier are left out."], "values": {"plasma_frequency_eV": 4.37, "rms_fermi_velocity_1e5_m_per_s": 6.42, "resistivity_times_mean_free_path_1e-16_ohm_m2": 17.3, "lowest_plasma_frequency_eV": 2.6, "highest_plasma_frequency_eV": 5.03, "resistivity_times_mean_free_path_along_best_axis_1e-16_ohm_m2": 13.5, "resistivity_times_mean_free_path_along_worst_axis_1e-16_ohm_m2": 39.0}, "structure": {"cell": {"a": 4.287, "c": 10.673}, "sites": [["La", "2g", 0, 0.5, 0.2578], ["Pd", "1a", 0, 0, 0], ["Pd", "2g", 0, 0.5, 0.6261], ["Al", "1b", 0.5, 0.5, 0], ["Ge", "1c", 0.5, 0.5, 0.5], ["Ge", "1d", 0, 0, 0.5], ["Ge", "2g", 0, 0.5, 0.8598]], "relaxed_in": "r²SCAN", "starting_structure": "a calculated one from the Alexandria database"}, "ground_state": {"method": "r²SCAN", "program": "dft", "energy_above_hull_meV_per_atom": 50, "magnetic_order": "none"}, "notes_on_the_results": {"notes": ["The plasma frequency is 5.03 eV in the ab plane and 2.60 along c, with a root mean square of 4.37. On their own k-mesh, these sums have 0.35 states per eV and atom at the Fermi level.", "The resistivity times λ is 13.5 × 10⁻¹⁶ Ω m² in the ab plane and 39.0 along c, with a harmonic mean of 17.3."]}, "run_times": {"this_property": ["r²SCAN single point with band energies (10 atoms, 256 k-points, bands at 50 k-points): 29 s on 4 vCPUs (AMD EPYC).", "r²SCAN single point with band energies, 6 runs (10 atoms, 256 k-points): from 17 s (bands at 112 k-points) to 35 s (bands at 680 k-points) on 16 vCPUs (AMD EPYC), summing to 2.7 min.", "BoltzTraP2, band interpolation and Boltzmann transport, 4 runs (10 atoms, 5 bands): from 4 s (50 irreducible k-points) to 6 s (680 irreducible k-points) on 4 vCPUs (AMD EPYC), summing to 18 s.", "Together these used 46 vCPU-minutes."]}}